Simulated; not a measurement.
{"formula": "VSe2", "space_group": "P-3m1", "property": "optical phonons", "units": {"highest phonon at Γ without LO–TO splitting": "cm⁻¹", "highest phonon at Γ with LO–TO splitting": "cm⁻¹"}, "notes": ["The starting structure is a calculated one from the Materials Project, with 3 atoms in the primitive cell.", "The ground states with a U are in PBE+U (U = 2.4 eV on V).", "Each ground state has the lowest of a few collinear magnetic orders, which needn't be the real crystal's.", "A method without structure_from relaxed the crystal itself. Its time sums all of its runs on this crystal, with any search of magnetic orders. A method with structure_from starts from that ground state, whose runs its time leaves out, and so does one with relaxed_again_from, which then relaxes the crystal by its own method. Runs on elements and free atoms, which many crystals share, are mostly left out too. Machines differ, so like runs' times can differ severalfold. K-points are counted before symmetry."], "notes_on_several_methods": [{"methods": ["PET-OMat, harmonic, on a structure that the potential relaxed and DFT didn't", "AM05", "BLYP", "PBE", "PBEsol", "PBEsol, harmonic, on the crystal relaxed again in that", "revPBE", "RPBE", "BEEF-vdW", "optB86b-vdW", "optB88-vdW", "PBE+D3", "rev-vdW-DF2", "revPBE+D3", "rVV10", "vdW-DF-cx", "vdW-DF2", "vdW-DF3-opt2", "LAK", "revTPSS", "r²SCAN+rVV10, harmonic", "SCAN"], "note": "The ground state's runs didn't search the filling of the open d or f shell, so a state of lower energy, perhaps with a gap, may have been missed."}], "calculated": {"learned potentials": [{"method": "PET-OMat, harmonic, on a structure that the potential relaxed and DFT didn't", "program": "the learned potential PET-OMat", "relaxed_again_from": "r²SCAN+rVV10", "calculation": "harmonic phonons in a learned potential", "notes": ["PET-OMat learned no dispersion forces, so the low modes that move whole layers, chains or molecules are unsure."], "caution": "Some of these results are doubtful; see the notes after them.", "values": {"highest phonon at Γ without LO–TO splitting": 335}, "vCPU_hours": 0.021, "longest_run": "phonopy, phonon spectrum and thermal properties from given force constants (3 atoms): 1 s on 4 vCPUs (Intel Xeon)", "notes_on_the_results": {"notes": ["Stability: there are imaginary modes at 1 of the 14 wavevectors that were calculated.", "With every imaginary mode, which is 0.4% of all, taken as a real one of the same size, the sums over the zone give a mean frequency of 156 cm⁻¹, a zero-point energy of 29.1 meV per atom, and at 298 K an entropy of 35.8 and a heat capacity of 23.6 J/(K·mol of atoms)."]}}], "the local density approximation": [{"method": "LDA", "program": "our DFT code", "structure_from": "LDA", "calculation": "lattice dynamics at Γ", "qualified_as": {"highest phonon at Γ with LO–TO splitting": "the same as without the splitting, since it is a metal in LDA"}, "values": {"highest phonon at Γ without LO–TO splitting": 363, "highest phonon at Γ with LO–TO splitting": 363}, "vCPU_hours": 0.13, "longest_run": "Our DFT code, LDA DFPT Γ-point phonons with their ground state (3 atoms, 4,400 k-points): 29 s on 16 vCPUs (AMD EPYC)"}], "GGAs": [{"method": "AM05", "program": "VASP 6.6.1", "structure_from": "AM05", "calculation": "lattice dynamics at Γ", "magnetic_order_of_its_ground_state": "ferromagnetic, undecided", "qualified_as": {"highest phonon at Γ with LO–TO splitting": "the same as without the splitting, since it is a metal in AM05"}, "caution": "Some of these results are doubtful; see the notes after them.", "values": {"highest phonon at Γ without LO–TO splitting": 371, "highest phonon at Γ with LO–TO splitting": 371}, "notes_on_the_results": {"notes": ["Its relaxation moved far from the starting structure, so its bonding may differ from the real crystal's."]}}, {"method": "BLYP", "program": "our DFT code", "structure_from": "BLYP", "calculation": "lattice dynamics at Γ", "magnetic_order_of_its_ground_state": "ferromagnetic, undecided", "qualified_as": {"highest phonon at Γ with LO–TO splitting": "the same as without the splitting, since it is a metal in BLYP"}, "caution": "Some of these results are doubtful; see the notes after them.", "values": {"highest phonon at Γ without LO–TO splitting": 281, "highest phonon at Γ with LO–TO splitting": 281}, "vCPU_hours": 0.32, "longest_run": "Our DFT code, BLYP DFPT Γ-point phonons with their ground state (3 atoms, 1,800 k-points, spin-polarised): 71 s on 16 vCPUs (AMD EPYC)", "notes_on_the_results": {"notes": ["Its relaxation moved far from the starting structure, so its bonding may differ from the real crystal's.", "Its layers, chains or molecules are all but unbound in this functional, so its volume probably depends on where the relaxation stopped."]}}, {"method": "PBE", "program": "our DFT code", "structure_from": "PBE", "calculation": "lattice dynamics at Γ", "magnetic_order_of_its_ground_state": "antiferromagnetic, undecided", "qualified_as": {"highest phonon at Γ with LO–TO splitting": "the same as without the splitting, since it is a metal in PBE"}, "values": {"highest phonon at Γ without LO–TO splitting": 341, "highest phonon at Γ with LO–TO splitting": 341}, "vCPU_hours": 0.69, "longest_run": "Our DFT code, PBE DFPT Γ-point phonons with their ground state (6 atoms, 900 k-points, spin-polarised): 2.6 min on 16 vCPUs (AMD EPYC)"}, {"method": "PBEsol", "program": "our DFT code", "structure_from": "PBEsol", "calculation": "lattice dynamics at Γ", "magnetic_order_of_its_ground_state": "antiferromagnetic, undecided", "qualified_as": {"highest phonon at Γ with LO–TO splitting": "the same as without the splitting, since it is a metal in PBEsol"}, "values": {"highest phonon at Γ without LO–TO splitting": 362, "highest phonon at Γ with LO–TO splitting": 362}, "vCPU_hours": 0.38, "longest_run": "Our DFT code, PBEsol DFPT Γ-point phonons with their ground state (6 atoms, 900 k-points, spin-polarised): 85 s on 16 vCPUs (AMD EPYC)"}, {"method": "PBEsol, harmonic, on the crystal relaxed again in that", "program": "our DFT code", "relaxed_again_from": "r²SCAN+rVV10", "calculation": "harmonic phonons", "magnetic_order_of_its_ground_state": "ferromagnetic, undecided", "values": {"highest phonon at Γ without LO–TO splitting": 361}, "vCPU_hours": 5.8, "longest_run": "Our DFT code, PBEsol single point (6 atoms, 3,456 k-points, spin-polarised): 4.9 min on 16 vCPUs (Intel Xeon)", "notes_on_the_results": {"notes": ["The crystal was first relaxed again in that method, from 20.53 to 19.11 Å³ per atom. Its largest moment there is 0.27 μB, where r²SCAN+rVV10 gave 1.23. That method has no dispersion forces, so the low modes that move whole layers, chains or molecules are unsure."]}}, {"method": "revPBE", "program": "our DFT code", "structure_from": "revPBE", "calculation": "lattice dynamics at Γ", "magnetic_order_of_its_ground_state": "antiferromagnetic, undecided", "caution": "Some of these results are doubtful; see the notes after them.", "values": {"highest phonon at Γ without LO–TO splitting": 327}, "vCPU_hours": 12, "longest_run": "Our DFT code, revPBE DFPT Γ-point phonons with their ground state (12 atoms, 240 k-points, spin-polarised): 43 min on 16 vCPUs (AMD EPYC)", "notes_on_the_results": {"notes": ["Its relaxed structure has space group P2_1/m.", "Its layers, chains or molecules are all but unbound in this functional, so its volume probably depends on where the relaxation stopped."]}}, {"method": "RPBE", "program": "our DFT code", "structure_from": "RPBE", "calculation": "lattice dynamics at Γ", "magnetic_order_of_its_ground_state": "antiferromagnetic, undecided", "caution": "Some of these results are doubtful; see the notes after them.", "values": {"highest phonon at Γ without LO–TO splitting": 322}, "vCPU_hours": 12, "longest_run": "Our DFT code, RPBE DFPT Γ-point phonons with their ground state (12 atoms, 240 k-points, spin-polarised): 45 min on 16 vCPUs (AMD EPYC)", "notes_on_the_results": {"notes": ["Its relaxed structure has space group P2_1/m.", "Its layers, chains or molecules are all but unbound in this functional, so its volume probably depends on where the relaxation stopped."]}}], "GGAs with dispersion forces": [{"method": "BEEF-vdW", "program": "VASP 6.6.1", "structure_from": "BEEF-vdW", "calculation": "lattice dynamics at Γ", "magnetic_order_of_its_ground_state": "ferromagnetic, undecided", "qualified_as": {"highest phonon at Γ with LO–TO splitting": "the same as without the splitting, since it is a metal in BEEF-vdW"}, "values": {"highest phonon at Γ without LO–TO splitting": 305, "highest phonon at Γ with LO–TO splitting": 305}}, {"method": "optB86b-vdW", "program": "VASP 6.6.1", "structure_from": "optB86b-vdW", "calculation": "lattice dynamics at Γ", "magnetic_order_of_its_ground_state": "ferromagnetic, undecided", "qualified_as": {"highest phonon at Γ with LO–TO splitting": "the same as without the splitting, since it is a metal in optB86b-vdW"}, "values": {"highest phonon at Γ without LO–TO splitting": 338, "highest phonon at Γ with LO–TO splitting": 338}}, {"method": "optB88-vdW", "program": "VASP 6.6.1", "structure_from": "optB88-vdW", "calculation": "lattice dynamics at Γ", "magnetic_order_of_its_ground_state": "ferromagnetic, undecided", "qualified_as": {"highest phonon at Γ with LO–TO splitting": "the same as without the splitting, since it is a metal in optB88-vdW"}, "values": {"highest phonon at Γ without LO–TO splitting": 323, "highest phonon at Γ with LO–TO splitting": 323}}, {"method": "PBE+D3", "program": "our DFT code", "structure_from": "PBE+D3", "calculation": "lattice dynamics at Γ", "magnetic_order_of_its_ground_state": "antiferromagnetic, undecided", "qualified_as": {"highest phonon at Γ with LO–TO splitting": "the same as without the splitting, since it is a metal in PBE+D3"}, "values": {"highest phonon at Γ without LO–TO splitting": 355, "highest phonon at Γ with LO–TO splitting": 355}, "vCPU_hours": 0.78, "longest_run": "Our DFT code, PBE+D3 DFPT Γ-point phonons with their ground state (6 atoms, 972 k-points, spin-polarised): 2.9 min on 16 vCPUs (AMD EPYC)"}, {"method": "rev-vdW-DF2", "program": "VASP 6.6.1", "structure_from": "rev-vdW-DF2", "calculation": "lattice dynamics at Γ", "magnetic_order_of_its_ground_state": "ferromagnetic, undecided", "qualified_as": {"highest phonon at Γ with LO–TO splitting": "the same as without the splitting, since it is a metal in rev-vdW-DF2"}, "values": {"highest phonon at Γ without LO–TO splitting": 336, "highest phonon at Γ with LO–TO splitting": 336}}, {"method": "revPBE+D3", "program": "our DFT code", "structure_from": "revPBE+D3", "calculation": "lattice dynamics at Γ", "magnetic_order_of_its_ground_state": "antiferromagnetic, undecided", "qualified_as": {"highest phonon at Γ with LO–TO splitting": "the same as without the splitting, since it is a metal in revPBE+D3"}, "values": {"highest phonon at Γ without LO–TO splitting": 359, "highest phonon at Γ with LO–TO splitting": 359}, "vCPU_hours": 0.46, "longest_run": "Our DFT code, revPBE+D3 DFPT Γ-point phonons with their ground state (6 atoms, 972 k-points, spin-polarised): 1.7 min on 16 vCPUs (AMD EPYC)"}, {"method": "rVV10", "program": "VASP 6.6.1", "structure_from": "rVV10", "calculation": "lattice dynamics at Γ", "magnetic_order_of_its_ground_state": "ferromagnetic, undecided", "qualified_as": {"highest phonon at Γ with LO–TO splitting": "the same as without the splitting, since it is a metal in rVV10"}, "values": {"highest phonon at Γ without LO–TO splitting": 308, "highest phonon at Γ with LO–TO splitting": 308}}, {"method": "vdW-DF-cx", "program": "VASP 6.6.1", "structure_from": "vdW-DF-cx", "calculation": "lattice dynamics at Γ", "magnetic_order_of_its_ground_state": "antiferromagnetic, undecided", "qualified_as": {"highest phonon at Γ with LO–TO splitting": "the same as without the splitting, since it is a metal in vdW-DF-cx"}, "values": {"highest phonon at Γ without LO–TO splitting": 354, "highest phonon at Γ with LO–TO splitting": 354}}, {"method": "vdW-DF2", "program": "VASP 6.6.1", "structure_from": "vdW-DF2", "calculation": "lattice dynamics at Γ", "magnetic_order_of_its_ground_state": "ferromagnetic, undecided", "qualified_as": {"highest phonon at Γ with LO–TO splitting": "the same as without the splitting, since it is a metal in vdW-DF2"}, "values": {"highest phonon at Γ without LO–TO splitting": 262, "highest phonon at Γ with LO–TO splitting": 262}}, {"method": "vdW-DF3-opt2", "program": "VASP 6.6.1", "structure_from": "vdW-DF3-opt2", "calculation": "lattice dynamics at Γ", "magnetic_order_of_its_ground_state": "ferromagnetic, undecided", "qualified_as": {"highest phonon at Γ with LO–TO splitting": "the same as without the splitting, since it is a metal in vdW-DF3-opt2"}, "values": {"highest phonon at Γ without LO–TO splitting": 339, "highest phonon at Γ with LO–TO splitting": 339}}], "meta-GGAs": [{"method": "LAK", "program": "VASP 6.6.1", "structure_from": "LAK", "calculation": "lattice dynamics at Γ", "magnetic_order_of_its_ground_state": "ferromagnetic, undecided", "qualified_as": {"highest phonon at Γ with LO–TO splitting": "the same as without the splitting, since it is a metal in LAK"}, "values": {"highest phonon at Γ without LO–TO splitting": 292, "highest phonon at Γ with LO–TO splitting": 292}}, {"method": "revTPSS", "program": "VASP 6.6.1", "structure_from": "revTPSS", "calculation": "lattice dynamics at Γ", "magnetic_order_of_its_ground_state": "ferromagnetic, undecided", "qualified_as": {"highest phonon at Γ with LO–TO splitting": "the same as without the splitting, since it is a metal in revTPSS"}, "values": {"highest phonon at Γ without LO–TO splitting": 346, "highest phonon at Γ with LO–TO splitting": 346}}, {"method": "r²SCAN+rVV10, harmonic", "program": "our DFT code", "structure_from": "r²SCAN+rVV10", "calculation": "harmonic phonons", "magnetic_order_of_its_ground_state": "ferromagnetic, undecided", "qualified_as": {"highest phonon at Γ with LO–TO splitting": "the same as without the splitting, since it is a metal in r²SCAN+rVV10"}, "caution": "Some of these results are doubtful; see the notes after them.", "values": {"highest phonon at Γ without LO–TO splitting": 315, "highest phonon at Γ with LO–TO splitting": 315}, "vCPU_hours": 30, "longest_run": "Our DFT code, r²SCAN+rVV10 single point (6 atoms, 3,456 k-points, spin-polarised): 11 min on 16 vCPUs (Intel Xeon)", "notes_on_the_results": {"notes": ["Stability: there are imaginary modes at 2 of the 4 wavevectors that were calculated.", "With every imaginary mode, which is 0.3% of all, taken as a real one of the same size, the sums over the zone give a mean frequency of 152 cm⁻¹, a zero-point energy of 28.2 meV per atom, and at 298 K an entropy of 36.8 and a heat capacity of 23.7 J/(K·mol of atoms)."]}}, {"method": "SCAN", "program": "VASP 6.6.1", "structure_from": "SCAN", "calculation": "lattice dynamics at Γ", "magnetic_order_of_its_ground_state": "ferromagnetic, undecided", "qualified_as": {"highest phonon at Γ with LO–TO splitting": "the same as without the splitting, since it is a metal in SCAN"}, "values": {"highest phonon at Γ without LO–TO splitting": 314, "highest phonon at Γ with LO–TO splitting": 314}}], "functionals with a Hubbard U": [{"method": "PBE+U", "program": "our DFT code", "structure_from": "PBE+U", "calculation": "lattice dynamics at Γ", "magnetic_order_of_its_ground_state": "ferromagnetic, undecided", "qualified_as": {"highest phonon at Γ with LO–TO splitting": "the same as without the splitting, since it is a metal in PBE+U"}, "values": {"highest phonon at Γ without LO–TO splitting": 283, "highest phonon at Γ with LO–TO splitting": 283}, "vCPU_hours": 2.2, "longest_run": "Our DFT code, PBE+U DFPT Γ-point phonons with their ground state (3 atoms, 2,888 k-points, spin-polarised): 8.4 min on 16 vCPUs (AMD EPYC)", "notes_on_the_results": {"notes": ["Its relaxed structure has space group C2/m."]}}], "hybrid functionals": [{"method": "HSE06+D3", "program": "our DFT code", "structure_from": "HSE06+D3", "calculation": "lattice dynamics at Γ", "magnetic_order_of_its_ground_state": "antiferromagnetic", "qualified_as": {"highest phonon at Γ with LO–TO splitting": "the same as without the splitting, since it is a metal in HSE06+D3"}, "values": {"highest phonon at Γ without LO–TO splitting": 326, "highest phonon at Γ with LO–TO splitting": 326}, "vCPU_hours": 50, "longest_run": "Our DFT code, HSE06+D3 finite-difference Γ-point phonons with their ground state (6 atoms, 720 k-points, spin-polarised): 93 min on 32 vCPUs (AMD EPYC)", "notes_on_the_results": {"notes": ["Its relaxed structure has space group C2/m."]}}, {"method": "PBE0", "program": "our DFT code", "structure_from": "PBE0", "calculation": "lattice dynamics at Γ", "magnetic_order_of_its_ground_state": "ferromagnetic, undecided", "values": {"highest phonon at Γ without LO–TO splitting": 342}, "vCPU_hours": 2.1, "longest_run": "Our DFT code, PBE0 DFPT Γ-point phonons with their ground state (3 atoms, 375 k-points, spin-polarised): 3.9 min on 32 vCPUs (AMD EPYC)"}]}, "without_a_value": [{"methods": ["harmonic phonons in a learned potential (potential: PET-MAD)"], "why": "Our set-up doesn't run it: PET-MAD learned from calculations without spin."}, {"methods": ["harmonic phonons in a learned potential (potential: PET-OMAD)"], "why": "Our set-up doesn't run it: PET-OMAD learned from calculations without spin."}, {"methods": ["lattice dynamics at Γ, on r²SCAN+rVV10 in our DFT code", "lattice dynamics at Γ, on r²SCAN in our DFT code", "lattice dynamics at Γ, on r²SCAN+D3 in our DFT code", "lattice dynamics at Γ, on r²SCAN+D4 in our DFT code"], "why": "It gave no result. The electrons, or their response, did not reach self-consistency."}, {"methods": ["lattice dynamics at Γ, on HSE06 in our DFT code", "lattice dynamics at Γ, on HSEsol in our DFT code", "lattice dynamics at Γ, on r²SCANh in our DFT code", "lattice dynamics at Γ, on r²SCAN0 in our DFT code"], "why": "It gave no result. It was stopped before it finished."}, {"methods": ["lattice dynamics at Γ, on B3LYP in our DFT code", "the dielectric response, on B3LYP in our DFT code"], "why": "It wasn't run, since the ground state that it starts from stopped without a result."}, {"methods": ["the dielectric response, on r²SCAN+rVV10 in our DFT code"], "why": "Our set-up doesn't run it: A permittivity needs an insulator, and this crystal has no gap, or almost none. That goes by its ground state in r²SCAN+rVV10, and not by the real crystal."}, {"methods": ["the dielectric response, on HSE06 in our DFT code"], "why": "Our set-up doesn't run it: A permittivity needs an insulator, and this crystal has no gap, or almost none. That goes by its ground state in HSE06, and not by the real crystal."}, {"methods": ["the dielectric response, on HSE06+D3 in our DFT code"], "why": "Our set-up doesn't run it: A permittivity needs an insulator, and this crystal has no gap, or almost none. That goes by its ground state in HSE06+D3, and not by the real crystal."}, {"methods": ["the dielectric response, on HSEsol in our DFT code"], "why": "Our set-up doesn't run it: A permittivity needs an insulator, and this crystal has no gap, or almost none. That goes by its ground state in HSEsol, and not by the real crystal."}, {"methods": ["the dielectric response, on PBE0 in our DFT code"], "why": "It ran, and gave no value of this that we count. Its report says: This tool's values are printed only as calculated, and are too unsure to count as results. The response to a field didn't converge with the k-points of our usual mesh, nor with those of a finer one."}, {"methods": ["the dielectric response, on r²SCANh in our DFT code"], "why": "Our set-up doesn't run it: A permittivity needs an insulator, and this crystal has no gap, or almost none. That goes by its ground state in r²SCANh, and not by the real crystal."}, {"methods": ["the dielectric response, on r²SCAN0 in our DFT code"], "why": "Our set-up doesn't run it: A permittivity needs an insulator, and this crystal has no gap, or almost none. That goes by its ground state in r²SCAN0, and not by the real crystal."}, {"methods": ["the dielectric response, on LDA in our DFT code"], "why": "Our set-up doesn't run it: A permittivity needs an insulator, and this crystal has no gap, or almost none. That goes by its ground state in LDA, and not by the real crystal."}, {"methods": ["the dielectric response, on PBEsol in our DFT code"], "why": "Our set-up doesn't run it: A permittivity needs an insulator, and this crystal has no gap, or almost none. That goes by its ground state in PBEsol, and not by the real crystal."}, {"methods": ["the dielectric response, on RPBE in our DFT code"], "why": "Our set-up doesn't run it: A permittivity needs an insulator, and this crystal has no gap, or almost none. That goes by its ground state in RPBE, and not by the real crystal."}, {"methods": ["the dielectric response, on revPBE in our DFT code"], "why": "Our set-up doesn't run it: A permittivity needs an insulator, and this crystal has no gap, or almost none. That goes by its ground state in revPBE, and not by the real crystal."}, {"methods": ["the dielectric response, on BLYP in our DFT code"], "why": "Our set-up doesn't run it: A permittivity needs an insulator, and this crystal has no gap, or almost none. That goes by its ground state in BLYP, and not by the real crystal."}, {"methods": ["the dielectric response, on revPBE+D3 in our DFT code"], "why": "Our set-up doesn't run it: A permittivity needs an insulator, and this crystal has no gap, or almost none. That goes by its ground state in revPBE+D3, and not by the real crystal."}, {"methods": ["the dielectric response, on r²SCAN in our DFT code"], "why": "Our set-up doesn't run it: A permittivity needs an insulator, and this crystal has no gap, or almost none. That goes by its ground state in r²SCAN, and not by the real crystal."}, {"methods": ["the dielectric response, on r²SCAN+D3 in our DFT code"], "why": "Our set-up doesn't run it: A permittivity needs an insulator, and this crystal has no gap, or almost none. That goes by its ground state in r²SCAN+D3, and not by the real crystal."}, {"methods": ["the dielectric response, on r²SCAN+D4 in our DFT code"], "why": "Our set-up doesn't run it: A permittivity needs an insulator, and this crystal has no gap, or almost none. That goes by its ground state in r²SCAN+D4, and not by the real crystal."}, {"methods": ["the dielectric response, on PBE in our DFT code"], "why": "Our set-up doesn't run it: A permittivity needs an insulator, and this crystal has no gap, or almost none. That goes by its ground state in PBE, and not by the real crystal."}, {"methods": ["the dielectric response, on PBE+D3 in our DFT code"], "why": "Our set-up doesn't run it: A permittivity needs an insulator, and this crystal has no gap, or almost none. That goes by its ground state in PBE+D3, and not by the real crystal."}, {"methods": ["the dielectric response, on PBE+U in our DFT code"], "why": "Our set-up doesn't run it: A permittivity needs an insulator, and this crystal has no gap, or almost none. That goes by its ground state in PBE+U, and not by the real crystal."}, {"methods": ["lattice dynamics at Γ, on MS2 in VASP", "lattice dynamics at Γ, on r²SCAN-L in VASP", "lattice dynamics at Γ, on OFR2 in VASP"], "why": "It gave no result. The electrons did not reach self-consistency in VASP."}]}